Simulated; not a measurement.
{"formula": "K2NaCdBr5", "space_group": "Cmc2_1", "property": "Bader charges", "method": {"name": "r²SCAN+rVV10, with Bader's analysis of the density", "program": "our DFT code", "known_error": "In our tests on over 100 crystals, our DFT code's and VASP's mean charges of an element differed by 0.01 e in the median, and by about 0.3 e at most, in perchlorates, where our DFT code's match a calculation with all the electrons."}, "notes": ["Sites are numbered by element in the order of the structure's list, and are given only where an element's atoms differ by 0.05 e or more.", "A Bader charge is not an oxidation state: in a salt it's usually smaller, and in an alloy it also counts how the atoms share the space.", "Our own script averages the atoms' charges, and gives any maximum of the density on a bond between two like atoms of a non-metal or metalloid to those atoms.", "The remaining notes are on the crystal's structure and ground state.", "The gap of a halide in r²SCAN+rVV10 is typically 25 to 35% too narrow, by our tests."], "structure": {"cell": {"a": 4.333, "b": 18.285, "c": 13.771}, "sites": [["K", "4a", 0, 0.1129, 0], ["K", "4a", 0, 0.1502, 0.3797], ["Na", "4a", 0, 0.2133, 0.6694], ["Cd", "4a", 0, 0.4724, 0.2442], ["Br", "4a", 0, 0.0498, 0.6367], ["Br", "4a", 0, 0.2839, 0.0304], ["Br", "4a", 0, 0.3268, 0.3128], ["Br", "4a", 0, 0.3759, 0.6905], ["Br", "4a", 0, 0.4859, 0.9244]], "relaxed_in": "r²SCAN+rVV10", "starting_structure": "a calculated one from the Alexandria database"}, "values": {"mean_charges_e": {"K": 0.85, "Na": 0.87, "Cd": 1.04, "Br": -0.72}, "charges_of_unlike_sites_e": {"Br1": -0.58, "Br2": -0.84, "Br3": -0.77, "Br4": -0.77, "Br5": -0.66}, "mean_basin_volumes_Å3": {"K": 21.7, "Na": 9.8, "Cd": 19.2, "Br": 40.1}}, "ground_state": {"method": "r²SCAN+rVV10", "program": "our DFT code", "energy_above_hull_meV_per_atom": 26, "magnetic_order": "none"}, "run_times": {"this_property": ["Our DFT code, r²SCAN+rVV10 single point with Bader charges (18 atoms, 80 k-points): 21 s on 16 vCPUs (Intel Xeon)."]}}